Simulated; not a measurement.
{"material": "amorphous Ge₁₄Te₇₃Se₁₃", "family": "infrared chalcogenide glasses", "design": {"base": "Te", "second": "Ge", "second_percent": 14, "third": "Se", "third_percent": 13, "fourth": null, "fourth_percent": 0}, "nominal_atomic_percent": {"Ge": 14.0, "Se": 13.0, "Te": 73.0}, "method": "One cell of this glass, which learned potentials quenched from the melt and DFT then relaxed. One cell's values scatter about the glass's. The melts were cooled under a load, which was chosen to bring six trial glasses near their measured densities. So fast a quench leaves more disorder than a real glass has, and the composition may really crystallise or unmix. VASP then calculated the cells in r²SCAN+rVV10 at one k-point, without spin. A cell counts as relaxed if no force is over 0.15 eV/Å. A learned potential proposes how the ions follow a strain or a field, and directions in which it slides are pinned. That can leave one cell's modulus a fifth too high. The moduli are Voigt's averages, an upper bound. Neighbours are counted within 0.4 Å of the sum of their covalent radii but not across four-membered rings, and their means are over the atoms. The mean bond length averages each kind of bond's median. The formation energy is from the elements' crystals and molecules, whose runs had their own cutoff and k-meshes, with no correction. The electrons' responses are plain r²SCAN's. The spectrum is of independent electrons on a finer mesh, with the empty bands raised by HSE06's shift. Tauc's line is fitted where α is 100,000 to 400,000 per cm. The index is at 1550 nm, from that spectrum alone. The index leaves out the defects' absorption, below the Tauc gap or under 0.25 eV in r²SCAN. A nearly gapless cell's index can be a fifth from the others'.", "check_against_measurements": {"summary": "Against measurements on chalcogenide films and glasses, this method's mean error, and its root-mean-square error in a change, were: density 3% low and 4% (32 cases, and 1 with no value); Young's modulus 14% low and 20% (32 cases); index 7% high and 11% (18 cases); dielectric constant κ 4% high and 24% (8 cases, and 2 with no value); Tauc gap 22% low and 29% (27 cases). Over amorphous materials of all sorts, they were 1% high and 2% for 50 bond lengths, and 1% high and 13% for 53 coordination numbers. Between like materials the Tauc gap did no better than predicting no change. There were too few cases to judge dielectric constant κ. No formation energy or thermal conductivity was compared.", "properties": {"density": {"bar": "met", "least_change_taken_as_resolved": "10%"}, "Young's modulus": {"bar": "missed, with an error in a change of 20%, against a bar of 13% and 44% for predicting no change", "least_change_taken_as_resolved": "22%"}, "refractive index": {"bar": "missed, with an error in a change of 11%, against a bar of 3.5% and 22% for predicting no change", "least_change_taken_as_resolved": "13%"}, "mean bond length": {"bar": "missed, with an error in a change of 2.7% among films, against a bar of 2% and 22% for predicting no change", "least_change_taken_as_resolved": "4%"}, "mean coordination number": {"bar": "missed, with an error in a change of 13% (15% among films), against a bar of 10% and 69% for predicting no change", "least_change_taken_as_resolved": "17%"}}, "failed": {"Tauc gap, between like materials": "an error in a change of 29%, against a bar of 9% and 24% for predicting no change"}}, "atoms_in_the_cell": {"Ge": 14, "Se": 13, "Te": 73}, "density_g_per_cm3": 5.438, "youngs_modulus_gpa": 18.656, "mean_coordination": 2.44, "mean_bond_length_angstrom": 2.707, "formation_energy_ev_per_atom": 0.049, "refractive_index": 4.578, "tauc_gap_ev": 0.584, "bulk_modulus_gpa": 15.648, "shear_modulus_gpa": 7.168, "hse06_gap_between_levels_at_gamma_ev": 0.369, "failures": ["It gave no response to a field. Its gap in r²SCAN is under 0.25 eV, which is too narrow for a finite field."], "structure_from_the_learned_potential": {"cubic_cell_side_angstrom": 15.039, "positions_angstrom": {"Ge": [[8.458, 9.083, 9.612], [4.804, 2.827, 2.829], [10.437, 6.047, 14.034], [12.037, 14.966, 3.707], [12.915, 12.137, 1.646], [14.948, 1.284, 11.536], [5.973, 6.972, 12.19], [3.665, 5.041, 9.996], [9.561, 5.614, 10.65], [12.371, 8.767, 0.098], [8.037, 12.373, 7.858], [10.095, 3.093, 0.877], [2.775, 9.391, 14.293], [1.705, 7.025, 12.578]], "Se": [[1.898, 7.264, 14.95], [2.784, 9.054, 11.928], [7.372, 8.976, 11.72], [7.88, 13.134, 5.565], [10.752, 7.189, 11.989], [2.101, 1.576, 10.777], [2.812, 4.941, 12.197], [4.731, 7.167, 9.963], [2.019, 5.056, 8.253], [7.258, 10.13, 7.838], [12.994, 9.656, 2.158], [12.393, 6.395, 0.289], [10.462, 3.715, 13.659]], "Te": [[5.758, 0.746, 12.896], [2.304, 9.387, 3.543], [8.025, 4.589, 1.751], [7.267, 2.163, 3.591], [6.94, 0.956, 0.448], [13.353, 14.259, 5.89], [2.55, 14.732, 8.899], [14.864, 4.46, 9.484], [9.235, 0.768, 11.208], [14.365, 1.506, 7.06], [12.282, 8.392, 8.663], [6.397, 11.348, 4.222], [0.52, 13.03, 3.799], [7.197, 3.893, 5.835], [11.064, 12.583, 3.61], [6.242, 6.775, 4.287], [13.736, 9.473, 12.999], [1.885, 4.491, 2.529], [9.18, 6.874, 8.394], [11.473, 12.086, 14.343], [14.662, 12.462, 11.262], [10.712, 10.404, 10.24], [1.054, 11.276, 14.901], [8.082, 12.469, 0.551], [2.159, 12.244, 10.274], [3.81, 13.03, 6.664], [4.567, 8.004, 2.305], [10.832, 2.129, 4.441], [9.971, 9.745, 14.63], [5.415, 6.958, 7.311], [3.859, 4.611, 4.507], [4.669, 4.035, 0.448], [13.05, 0.692, 9.813], [5.225, 10.071, 14.998], [11.168, 4.076, 7.523], [13.467, 5.857, 7.283], [3.161, 2.123, 14.213], [5.439, 0.206, 6.379], [6.179, 13.706, 2.116], [8.337, 10.306, 2.419], [12.089, 3.77, 2.449], [10.573, 12.584, 8.467], [12.324, 7.444, 4.931], [7.391, 4.703, 11.724], [5.319, 11.501, 12.52], [14.452, 6.419, 3.448], [1.66, 7.489, 5.548], [14.864, 10.527, 4.853], [0.808, 11.28, 7.445], [8.631, 8.176, 4.819], [3.649, 2.157, 7.352], [11.663, 0.131, 12.262], [8.13, 13.248, 11.604], [8.421, 2.266, 7.902], [3.964, 13.766, 13.386], [0.14, 3.585, 4.528], [14.276, 6.993, 11.734], [14.957, 14.341, 13.265], [14.257, 3.362, 12.975], [6.468, 13.77, 9.464], [1.667, 1.125, 4.974], [3.188, 0.796, 2.642], [11.331, 3.687, 10.234], [8.216, 6.893, 0.018], [0.496, 2.469, 0.183], [9.951, 0.463, 0.673], [5.353, 3.1, 9.509], [10.241, 5.99, 3.693], [9.909, 0.239, 6.761], [2.574, 12.217, 1.987], [12.832, 0.385, 1.278], [14.896, 9.19, 9.226], [3.519, 8.957, 7.112]]}}, "structure_relaxed_by_dft": {"cubic_cell_side_angstrom": 15.137, "positions_angstrom": {"Ge": [[8.5, 9.155, 9.528], [4.952, 2.728, 2.949], [10.547, 6.059, 13.995], [12.2, 0.011, 3.772], [12.785, 12.217, 1.583], [15.095, 1.116, 11.731], [5.919, 7.186, 12.085], [3.672, 5.246, 9.922], [9.607, 5.675, 10.635], [12.352, 8.835, 0.141], [8.142, 12.537, 7.976], [10.252, 3.13, 0.808], [2.544, 9.359, 14.512], [1.736, 7.013, 12.603]], "Se": [[1.717, 7.132, 14.984], [2.79, 9.119, 12.126], [7.39, 9.123, 11.61], [8.11, 13.514, 5.768], [10.808, 7.261, 11.98], [2.06, 1.438, 10.696], [2.942, 4.988, 12.164], [4.662, 7.41, 9.876], [1.887, 5.23, 8.314], [7.424, 10.288, 7.723], [12.606, 9.759, 2.283], [12.481, 6.439, 0.175], [10.522, 3.719, 13.657]], "Te": [[5.846, 0.747, 13.209], [2.253, 9.288, 3.523], [8.21, 4.704, 1.775], [7.485, 2.265, 3.72], [7.227, 1.125, 0.428], [13.399, 14.357, 5.987], [2.251, 14.732, 8.74], [15.031, 4.698, 9.841], [9.304, 0.707, 11.402], [14.576, 1.481, 7.045], [12.331, 8.48, 8.695], [6.507, 11.616, 4.169], [0.475, 13.055, 3.79], [7.374, 3.995, 5.899], [11.018, 12.854, 3.554], [6.321, 6.807, 4.323], [13.799, 9.71, 13.3], [1.994, 4.432, 2.638], [9.247, 6.916, 8.351], [10.919, 12.173, 14.506], [0.023, 12.403, 11.258], [10.749, 10.494, 10.255], [0.723, 11.119, 0.098], [8.055, 12.569, 0.413], [2.606, 12.461, 10.338], [3.912, 13.284, 6.483], [4.276, 7.726, 2.397], [11.055, 2.292, 4.446], [9.852, 9.59, 14.689], [5.464, 7.239, 7.226], [4.001, 4.459, 4.703], [4.808, 4.032, 0.588], [13.204, 0.681, 9.968], [4.986, 9.955, 0.186], [11.283, 4.034, 7.623], [13.495, 5.895, 7.295], [3.232, 2.254, 14.387], [5.614, 0.287, 6.566], [6.475, 13.869, 2.356], [8.271, 10.315, 2.272], [12.242, 3.853, 2.421], [10.661, 12.759, 8.617], [12.515, 7.399, 4.991], [7.375, 4.859, 11.686], [5.119, 11.595, 13.011], [14.633, 6.285, 3.461], [1.551, 7.454, 5.529], [14.707, 10.551, 4.737], [0.727, 11.156, 7.231], [8.674, 8.337, 4.637], [3.683, 2.123, 7.436], [11.775, 0.024, 12.358], [8.206, 13.291, 11.716], [8.388, 2.274, 7.993], [4.049, 13.942, 13.998], [0.219, 3.391, 4.562], [14.471, 7.002, 11.549], [0.014, 14.189, 13.367], [14.446, 3.219, 13.174], [6.454, 13.707, 9.656], [1.766, 0.957, 4.929], [3.504, 0.549, 2.704], [11.379, 3.727, 10.332], [8.274, 6.848, 14.992], [0.591, 2.523, 0.382], [10.136, 0.494, 0.737], [5.455, 3.381, 9.403], [10.356, 6.059, 3.588], [9.922, 0.31, 6.799], [2.53, 12.287, 2.038], [13.039, 0.512, 1.346], [15.002, 9.201, 9.14], [3.369, 9.161, 6.997]]}}, "run_times": ["melt and quench on a learned NEP in LAMMPS, and an anneal on PET-MAD-S 1.6, 6 runs (100 atoms): 1,071 to 1,111 s each on 4 vCPUs (AMD EPYC).", "r²SCAN+rVV10 relaxation in VASP, 6 runs (100 atoms): 814 to 2,144 s each on 16 vCPUs (AMD EPYC, Intel Xeon).", "a step, with no result, 4 runs: 79 to 95 s each on 16 vCPUs (AMD EPYC, Intel Xeon).", "r²SCAN+rVV10 elastic constants in VASP, 6 runs (100 atoms): 1,236 to 1,979 s each on 16 vCPUs (AMD EPYC, Intel Xeon).", "HSE06 levels in VASP, 4 runs (100 atoms): 232 to 269 s each on 16 vCPUs (AMD EPYC, Intel Xeon).", "r²SCAN optical spectrum in VASP, 4 runs (100 atoms): 543 to 850 s each on 16 vCPUs (AMD EPYC, Intel Xeon)."]}